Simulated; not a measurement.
{"formula": "LaPuCl6", "space_group": "P-6", "property": "magnetic ground state among collinear orders", "method": {"name": "r²SCAN+rVV10", "program": "dft", "known_error": "On compounds of Ce, Yb and the actinides in our tests, it told rightly whether a magnet has a net moment or is an antiferromagnet in 29 of 41, and gave moments to 30 of 43 that have no magnetic order."}, "notes": ["The moments are spins alone, and a site's is that within a sphere whose radius is about 0.4 of its atom's shortest bond.", "The values with spin–orbit coupling rest on a further run, with no atom moved and the spins started along c. All the others leave it out. A small change in an actinide's spin doesn't show that the coupling matters little.", "A partly filled 5f shell has several states in r²SCAN, and a calculation can end in one that is up to 0.1 eV per atom above the lowest, with another gap and another ranking of the magnetic orders.", "The moments on plutonium are the spins alone, without the orbital moment, which opposes the spin and is usually as large or larger. The real moments on plutonium, and their order, may be quite different, or they may vanish. With five 5f electrons plutonium's real moment is about 1 μB at most, and with six it is zero, so a larger spin here doesn't mean a larger real moment.", "r²SCAN puts the filled 5f levels of plutonium too high and the empty ones too low, so the real gap may be much wider than r²SCAN's, as it was by 1.5 to 2 eV in our tests of three dioxides.", "With spin–orbit coupling a gap in r²SCAN+rVV10 is usually too narrow, so it needn't be nearer the real one than the gap without."], "caution": "Some of these results are doubtful; see the notes after them.", "structure": {"cell": {"a": 7.397, "c": 4.321}, "sites": [["La", "1a", 0, 0, 0], ["Pu", "1d", "1/3", "2/3", 0.5], ["Cl", "3j", 0.0557, 0.4231, 0], ["Cl", "3k", 0.2834, 0.2525, 0.5]], "relaxed_in": "r²SCAN+rVV10", "starting_structure": "a calculated one from the Open Quantum Materials Database"}, "values": {"magnetic_order": "ferromagnetic", "kind_of_order_is_decided_in_this_method": false, "net_moment_μB_per_formula_unit": 5.0, "magnetisation_T": 0.28, "site_moments_μB": {"Pu": 4.78}, "with_spin_orbit": {"sizes_of_spin_moments_μB": {"Pu": 4.62}, "net_spin_moment_μB_per_formula_unit": 4.85}, "without_it_on_the_same_k_points": {"sizes_of_spin_moments_μB": {"Pu": 4.78}, "net_spin_moment_μB_per_formula_unit": 5.0}, "list_of_orders": [{"order": "parallel spins", "energy_meV_per_magnetic_atom": 0}, {"order": "spins opposed in none of the Pu–Pu pairs at 4.32 Å and all at 7.38 Å", "energy_meV_per_magnetic_atom": 0.0}, {"order": "spins opposed in none of the Pu–Pu pairs at 4.32 Å and half at 7.38 Å", "energy_meV_per_magnetic_atom": 0.1}, {"order": "spins opposed in all of the Pu–Pu pairs at 4.32 Å and none at 7.38 Å", "energy_meV_per_magnetic_atom": 2.8}]}, "ground_state": {"method": "r²SCAN+rVV10", "program": "dft", "energy_above_hull_meV_per_atom": 3}, "notes_on_the_results": {"notes": ["By their coarse meshes of k-points, the list's energies can be several meV off.", "The runs in the list of orders may have filled the orbitals otherwise than the ground state, in which case their energies don't measure only the coupling of its spins.", "The magnetic order is undecided, since the lowest states are too close to rank with confidence. One of them has opposed spins and no net moment, and the values are for another.", "This is the lowest state found from 13 collinear starts. The list's distances and energies, per Pu, are from rougher runs with fewer k-points, on one structure close to the final one. With the two compared states relaxed and with the full k-points, the best other state lies 0.1 meV per Pu higher. In the rougher runs, an opposed order at +3.0 meV per Pu has a gap in r²SCAN+rVV10 that is 0.14 eV wider than parallel spins'. The list leaves out further states, from +3.0 up.", "Parallel spins gain 182 meV per Pu on leaving the crystal's symmetry, under which the electrons share a degenerate level's orbitals equally. That comes from filling some of those orbitals rather than others, together with the distortion, and mostly from the filling if the atoms hardly move.", "Spin–orbit coupling, which the search of orders leaves out, splits an f shell's levels by itself, so the real crystal may gain nothing by distorting.", "A distortion to a lower symmetry strains the crystal by up to 0.4% and shifts atoms by up to 0.03 Å, which is averaged out in the structure that is given. Before that averaging, Pu has 9 Cl at 2.88 to 2.92 Å.", "A run with spin–orbit coupling can settle in several states, so it was started both afresh and from the saved density of a run without the coupling. The start from the density gives the values with the coupling, since it ended 48 meV per Pu atom below the fresh start, which had a gap of 0.58 eV. These starts can't rule out a still lower state. Each run that read the density was on the DFT code, and its time includes a repeat of the run that saved it."]}}